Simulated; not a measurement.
{"formula": "ZnAl2O4", "space_group": "Fd-3m", "property": "relaxed structure and ground state", "method": {"name": "r²SCAN+D3", "program": "dft", "in_general": "The crystal is relaxed with density functional theory in a plane-wave PAW code, using r²SCAN+D3, with spin. That is r²SCAN, a meta-GGA functional, with the D3(BJ) correction for dispersion forces. DFT starts from a learned potential's guess (PET-MAD or PET-OMat) where that lies near the starting structure, and from the starting structure too where the guess goes far. A few collinear magnetic orders are tried wherever a moment survives, and the relaxation keeps the starting symmetry unless such an order lowers it. All this is at 0 K, for perfectly ordered crystals, without zero-point energy, spin–orbit coupling or a Hubbard U. D3 adds an attraction between pairs of atoms, whose strength goes by their elements and their numbers of neighbours. It is used with Becke–Johnson damping and without its three-body term. D4 has one, but its pair terms differ too, since they depend on charges and have other fitted numbers. In the binding between layers, chains or molecules, that difference outweighed the triples in about half of 38 crystals that we compared. For some elements the pairs' strength can change abruptly with the number of neighbours, which put steps of up to 75 meV per atom in the energies of their measured crystals as we scaled the cells. Such steps turned up with Cr, Mn, Fe, Co, Ni, Ge, Mo, Tc, Ru, Pd, In, Sn, W, Re, Tl and Pb, though seldom with some of them."}, "structure": {"origin_choice": 2, "cell": {"a": 8.054}, "sites": [["Zn", "8a", 0.125, 0.125, 0.125], ["Al", "16d", 0.5, 0.5, 0.5], ["O", "32e", 0.2641, 0.2641, 0.2641]], "relaxed_in": "r²SCAN+D3", "starting_structure": "a measured one from the Crystallography Open Database", "before_relaxation": {"space_group": "Fd-3m", "origin_choice": 2, "cell": {"a": 8.085}, "sites": [["Zn", "8a", 0.125, 0.125, 0.125], ["Al", "16d", 0.5, 0.5, 0.5], ["O", "32e", 0.2644, 0.2644, 0.2644]]}}, "values": {"volume_Å3_per_atom": 9.33, "density_g_per_cm3": 4.66, "formation_energy_eV_per_atom": -2.93, "band_gap_eV": 4.84, "least_direct_gap_eV": 4.84, "magnetic_order": "none"}, "measured": ["Measured at an unlisted temperature: a = 8.085 Å (Popovic et al., American Mineralogist, 2009; COD 9013642). The relaxed volume is 1.1% smaller. In the measured cell, the relaxed fractional coordinates put every atom within 0.01 Å of its measured place."], "notes_on_the_results": {"notes": ["Relaxed ZnAl₂O₄: space group Fd-3m, 14 atoms in the primitive cell, 9.33 Å³ per atom, 4.66 g/cm³", "Neighbours: Zn has 4 O at 1.94 Å [ZnO₄ tetrahedron]. Al has 6 O at 1.91 Å [AlO₆ octahedron, angles 83 to 97°]. O has 3 Al at 1.91 Å and 1 Zn at 1.94 Å. The shortest Al–Al distance is 2.85 Å, Zn–Al 3.34 Å and Zn–Zn 3.49 Å.", "Formation energy: −2.930 eV per atom, from hcp Zn (space group P6_3/mmc), fcc Al (space group Fm-3m) and O₂ molecules.", "Magnetism: no moments survive from a start with parallel spins.", "Band gap (r²SCAN+D3): 4.84 eV, direct, at Γ."]}, "run_times": {"this_calculation": ["r²SCAN+D3 single point, 2 runs (14 atoms): 3 s (7×7×7 k-mesh) and 6 s (4×4×4 k-mesh, spin-polarised) on 4 vCPUs (Intel Xeon).", "r²SCAN+D3 relaxation (14 atoms, 4×4×4 k-mesh, 4 steps): 6 s on 4 vCPUs (Intel Xeon).", "r²SCAN+D3 single point with band energies, 3 runs (14 atoms, 4×4×4 k-mesh): from 2 s (bands at 2 k-points) to 5 s (bands at 8 k-points) on 4 vCPUs, summing to 11 s.", "s-dftd3, D3 dispersion energies at several volumes (14 atoms): 1 s on 4 vCPUs (AMD EPYC).", "Together these used 1.8 vCPU-minutes."]}}